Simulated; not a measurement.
{"formula": "CaLa2Ni2", "space_group": "P4/mbm", "property": "Bader charges", "method": {"name": "r²SCAN, with Bader's analysis of the density", "program": "our DFT code", "known_error": "In our tests on over 100 crystals, our DFT code's and VASP's mean charges of an element differed by 0.01 e in the median, and by about 0.3 e at most, in perchlorates, where our DFT code's match a calculation with all the electrons."}, "notes": ["A Bader charge is not an oxidation state: in a salt it's usually smaller, and in an alloy it also counts how the atoms share the space.", "Our own script averages the atoms' charges, and gives any maximum of the density on a bond between two like atoms of a non-metal or metalloid to those atoms.", "Electrons between the atoms, as in an electride, count as an atom's unless the density has a maximum there."], "caution": "Some of these results are doubtful; see the notes after them.", "structure": {"cell": {"a": 7.882, "c": 4.024}, "sites": [["Ca", "2a", 0, 0, 0], ["La", "4h", 0.1601, 0.6601, 0.5], ["Ni", "4g", 0.3838, 0.8838, 0]], "relaxed_in": "r²SCAN", "starting_structure": "a calculated one from the Alexandria database"}, "values": {"mean_charges_e": {"Ca": null, "La": 0.98, "Ni": -1.41}, "mean_basin_volumes_Å3": {"Ca": 17.6, "La": 26.9, "Ni": 25.7}, "electrons_outside_the_atoms_per_formula_unit": null}, "ground_state": {"method": "r²SCAN", "program": "our DFT code", "energy_above_hull_meV_per_atom": 75, "magnetic_order": "none"}, "notes_on_the_results": {"notes": ["The density has maxima away from the nuclei, whose 0.16 electrons per formula unit belong to no atom.", "Some are so faint that a small change of the density could remove them. Ca has +1.04 e with them and about +0.87 without, so its charge is not settled.", "The remaining notes are on the crystal's structure and ground state.", "Another structure of this formula, one from Alexandria in space group Cmmm, lies 71 meV per atom below the crystal."]}, "run_times": {"this_property": ["Our DFT code, r²SCAN single point with Bader charges (10 atoms, 350 k-points): 36 s on 4 vCPUs (Intel Xeon)."]}}